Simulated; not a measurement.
{"fragment": "CH3O", "formula": "CH3O", "face": "η₂-CuAl(001)", "about": "Part of a network of reactions for the thermal atomic layer deposition of CuAl on itself. The slab was cut from the crystal at rev-vdW-DF2's lattice (a = 12.064, b = 4.085, c = 6.914 Å), and is 11.3 Å thick, with its lowest 70% of atoms held and Al and Cu outermost. That cell is monoclinic, with β = 124.9°. In rev-vdW-DF2 it had the lowest surface energy of 43 endings of 6 low-index faces that aren't polar, each in its smallest cell, at chemical potentials midway between those of the film's equilibria with its two neighbouring solids. In rev-vdW-DF2's tests of this slab with Cl, CO and an adatom, a finer k-mesh than the energies' moved an energy of adsorption by up to 0.02 eV (1.6%), a wider cell (where the site was the same) by 0.01 eV (1.1%), and more held layers by 0.05 eV (3.6%), where the percentages are of those energies' mean size. The film is taken to be this form of the crystal, though it may grow in another, or be amorphous.", "method": "Plane-wave PAW DFT. rev-vdW-DF2 made the structures and vibrations, from starts that learned potentials proposed, and r²SCAN+rVV10, optB88-vdW and RPBE are single points on those structures. optB88-vdW is close kin to rev-vdW-DF2, so their agreement shows little, and RPBE has no dispersion, so it binds large fragments too weakly. A star marks what is adsorbed. Each fragment is alone in its cell on a clean face, where a film that grows is crowded and rough. Energies are electronic, with no zero-point energy unless they say so. The slab is Al60Cu55, with its lowest 80 atoms held, in a cell of 1.23 nm² by 27.5 Å, with a dipole correction. Its k-mesh is 2×2 shifted for structures and 3×3 shifted for energies, which are extrapolated from a Gaussian smearing of 0.2 eV. Each energy had a search for lower electronic states. rev-vdW-DF2's also tested for a magnet, and the other methods have spin only where it found one. Free molecules and solids were relaxed in rev-vdW-DF2 too, in cells and meshes of their own, and each method has one cutoff for them and the slab. Atoms count as bonded within 1.22 times the sum of their covalent radii plus 0.1 Å, and hollows of different stacking aren't told apart. Wavenumbers are with the slab held still, so by the reduced mass the stretch of a bond to one of its atoms is too low, by up to about half where that atom is much the lighter.", "search": "The learned potential PET-MAD relaxed 40 starts, which were made by docking it at random sites. It then tried 16 changes to the lowest. Another learned potential relaxed 96 more starts. DFT relaxed 4 of the proposed structures.", "known_errors": ["Against 9 binding energies of H, O and small molecules on Ru, Rh and Ir, derived from measurements, the mean absolute error was 0.33 eV (29% of the mean size) in rev-vdW-DF2, 0.49 (43%) in r²SCAN+rVV10, 0.33 (29%) in optB88-vdW and 0.29 (25%) in RPBE. In rev-vdW-DF2, all of them were too strong. RPBE's error is mostly that of NH₃ and two alkanes, which it binds too weakly or not at all. In rev-vdW-DF2, 7 differences between them of over 0.2 eV (0.61 on average) were 25% off, and 100% had the right sign. So rev-vdW-DF2 missed our pass mark (0.2 eV and 25%, with differences under 50% off and 85% right in sign). Trends between faces are barely tested. No measured case had a halogen, a precursor or a large ligand, or was on Mo or a compound.", "A random 75 early fragments were searched again, about three times as hard and from another seed. In rev-vdW-DF2 that found a state over 0.1 eV lower (3% of a mean formation energy) in 6 of them, by at most 0.8 eV. The larger ones among them had had about 50 to 65 starts on PET-MAD, where later ones have 112."], "formation_energy_eV": {"reaction": "CH4(g) + H2O(g) → CH3O* + 1.5 H2(g)", "rev-vdW-DF2": -0.4, "r²SCAN+rVV10": -0.27, "optB88-vdW": -0.58, "RPBE": 0.24, "range": "0.82 eV, 220% of their mean size (0.31 eV without RPBE)", "signs": "differ, but only by RPBE's"}, "in_rev-vdW-DF2": {"bonded": "O to 2 Al", "bonds_to_the_slab_Å": {"O5–Al(s)": [1.95, 1.96]}, "own_bonds_Å": {"C1–H2": 1.1, "C1–H3": 1.1, "C1–H4": 1.1, "C1–O5": 1.44}, "bader_charge_e": -0.93, "bader_charges_e": {"C1": 0.46, "H2": 0.0, "H3": 0.02, "H4": 0.01, "O5": -1.42}, "work_function_eV": {"clean": 4.09, "with_it": 3.8}, "largest_move_of_a_slab_atom_Å": 0.51, "wavenumbers_cm-1": "80 109 132 215 289 332 975 1121 1151 1410 1434 1441 2893 2973 3008", "poses_and_their_eV_above_it_on_the_structures_mesh": [["O to 2 Al", 0.0], ["O to 1 Al", 0.11], ["O to 1 Al", 0.19]], "structure_Å": "C1 0.00 0.00 2.67; H2 0.37 -1.04 2.57; H3 -0.91 -0.01 3.29; H4 0.77 0.61 3.17; O5 -0.29 0.56 1.38; Al(s) 1.07 1.20 0.14; Al(s) -1.72 -0.14 0.23"}, "run_times": ["a search for a fragment's poses with the learned potential PET-MAD (120 atoms): 282 s on 16 vCPUs (AMD EPYC).", "relaxations with a learned potential, and not DFT (120 atoms): 25 s on one shared H100.", "rev-vdW-DF2 relaxation of a slab, 5 runs (115 to 120 atoms): 109 to 747 s each on 16 vCPUs (AMD EPYC, Intel Xeon).", "rev-vdW-DF2 single point on a slab, with a search for lower electronic states, 3 runs (115 to 120 atoms): 61 to 696 s each on 16 vCPUs (AMD EPYC, Intel Xeon).", "r²SCAN+rVV10 single point on a slab, with a search for lower electronic states, 2 runs (115 to 120 atoms): 171 to 375 s each on 16 vCPUs (AMD EPYC, Intel Xeon).", "optB88-vdW single point on a slab, with a search for lower electronic states, 2 runs (115 to 120 atoms): 124 to 266 s each on 16 vCPUs (Intel Xeon).", "RPBE single point on a slab, with a search for lower electronic states, 2 runs (115 to 120 atoms): 43 to 77 s each on 16 vCPUs (AMD EPYC).", "rev-vdW-DF2 force constants of an adsorbate by finite differences in the DFT code (120 atoms): 2,014 s on 16 vCPUs (Intel Xeon)."]}